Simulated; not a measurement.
{"formula": "Cu3Al", "space_group": "P4/mmm", "property": "surface energy and work function", "of": {"face": "(1 0 0)", "terminations": ["CuAl, with 2 Cu at 1.83 Å beneath it as cut", "2 Cu, with CuAl at 1.83 Å beneath it as cut"]}, "method": {"name": "r²SCAN on a slab", "program": "dft", "known_error": "In our r²SCAN tests, work functions were 0.2 eV too low on average and up to 0.7 (37 faces of 16 crystals), and five elements' mean surface energies within 21% of measurement; compounds' are untested."}, "notes": ["The surface stress is rough: in our test on one face of a metal, it went from 0.8 to 1.9 N/m with the mesh and the thickness.", "The cut breaks 30.4 Cu–Al (2.58 Å) and 30.4 Cu–Cu (2.58 Å) bonds per nm², for the two new faces together.", "The slab's two sides differ, so its energy and stress are their means, and any pair of numbers is in the order of the terminations.", "The slab is bare and stoichiometric. A learned potential (PET-OMat) chose its cut and starting positions, from which r²SCAN relaxed it, with its middle held. A reconstruction may have been missed, and no other thickness was tried."], "structure": {"cell": {"a": 3.629, "c": 3.667}, "sites": [["Cu", "1a", 0, 0, 0], ["Cu", "2e", 0, 0.5, 0.5], ["Al", "1c", 0.5, 0.5, 0]], "relaxed_in": "r²SCAN", "starting_structure": "a calculated one from the Alexandria database", "slab": {"atoms": 16, "thickness_A": 14.7, "surface_cell": {"a": 3.63, "b": 3.63, "gamma": 90.0}}}, "values": {"mean_surface_energy_J_per_m2": 1.77, "work_function_eV": [4.53, 4.38], "mean_tensile_surface_stress_averaged_over_directions_N_per_m": 1.4, "outer_atoms_move_out_from_slab_middle_A": [{"Cu": -0.05, "Al": 0.02}, {"Cu": -0.11}]}, "ground_state": {"method": "r²SCAN", "program": "dft", "energy_above_hull_meV_per_atom": 11, "magnetic_order": "none"}, "notes_on_the_results": {"notes": ["The remaining notes are on the crystal's structure and ground state.", "The crystal's structure is within 0.1 Å of space group Pm-3m.", "The crystal lies 11 meV per atom above another structure of this formula, one from the Materials Project in space group Pmmn."]}, "run_times": {"this_property": ["The learned potential PET-OMat, first guess at the structure, which DFT may not use (4 atoms): 15 s on 4 vCPUs (AMD EPYC).", "The learned potential PET-OMat, screening and relaxations of candidate slabs, 3 runs (at most 112 atoms): from 32 s (1 face) to 96 s (8 faces) on 16 vCPUs (AMD EPYC), summing to 2.8 min.", "r²SCAN relaxation in a fixed cell, 4 runs (cell with vacuum): from 17 s (16 atoms, 100 k-points, 4 steps) to 53 s (48 atoms, 35 k-points, 5 steps) on 16 vCPUs (AMD EPYC), summing to 2.4 min.", "r²SCAN single point, 4 runs: from 17 s (8 atoms, 2,288 k-points) to 83 s (48 atoms, 88 k-points, cell with vacuum) on 16 vCPUs (AMD EPYC), summing to 3.1 min.", "r²SCAN single point, 4 runs: from 13 s (4 atoms, 4,050 k-points) to 53 s (16 atoms, 225 k-points, cell with vacuum) on 4 vCPUs (AMD EPYC), summing to 2.5 min.", "Together these used 2.4 vCPU-hours.", "These runs were for 4 cuts of its faces together."]}}